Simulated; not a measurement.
{"formula": "TlAg2CdCl8", "space_group": "P2/m", "property": "electric field gradients and quadrupole couplings", "method": {"name": "r²SCAN+rVV10", "program": "dft", "known_error": "In our tests on 74 crystals, none a known magnet or with a U, 83 quadrupole couplings lay typically 10% from the measured ones, but small ones can be far off, and in four salts with nearly degenerate d orbitals Fe's Mössbauer splittings were mostly 1.6 to 3 times too large."}, "notes": ["The gradients are for atoms at rest. Vzz is the tensor's principal value of largest size. A coupling is the size of eQVzz/h, for the isotope's tabulated quadrupole moment Q (Stone, IAEA, INDC(NDS)-0833, 2021). A site's number counts its element's sites in the structure's order.", "Spin–orbit coupling is left out, which can move the gradients at and beside Tl. In our tests it moved some heavy elements' by next to nothing, and Bi's in Bi₂Se₃ by over half.", "We haven't compared a gradient at Tl with measurement, so the known error doesn't cover it.", "The gradients are those of the magnetic state, whose order, uneven filling of the orbitals or slight distortion can give a site a gradient or an asymmetry that the structure's symmetry forbids. Where it makes a site's atoms differ, the largest is given. An NQR line leaves out the hyperfine field of that order, which would split it.", "The remaining notes are on the crystal's structure and ground state.", "r²SCAN+rVV10 can choose the wrong magnetic order, or give one to a crystal that really has none."], "caution": "Some of these results are doubtful; see the notes after them.", "structure": {"cell": {"a": 6.074, "b": 7.645, "c": 6.457, "beta": 94.46}, "sites": [["Tl", "1a", 0, 0, 0], ["Ag", "2l", 0.5, 0.2555, 0.5], ["Cd", "1b", 0, 0.5, 0], ["Cl", "2m", 0.2675, 0, 0.3514], ["Cl", "2n", 0.2567, 0.5, 0.3498], ["Cl", "4o", 0.2337, 0.2469, 0.8526]], "relaxed_in": "r²SCAN+rVV10", "starting_structure": "a calculated one from the Alexandria database"}, "values": {"sites": {"Tl": {"Vzz_1e21_V_per_m2": 11.8, "asymmetry": 0.46}, "Ag": {"Vzz_1e21_V_per_m2": -2.11, "asymmetry": 0.62}, "Cd": {"Vzz_1e21_V_per_m2": -1.72, "asymmetry": 0.17}, "Cl1": {"Vzz_1e21_V_per_m2": -15.2, "asymmetry": 0.04, "Vzz_axis": "at 80° to its shortest bond (to Ag)", "isotope": "35Cl", "quadrupole_coupling_size_MHz": 30.1, "highest_NQR_line_MHz": 15.0}, "Cl2": {"Vzz_1e21_V_per_m2": -13.1, "asymmetry": 0.14, "Vzz_axis": "at 82° to its shortest bond (to Ag)", "isotope": "35Cl", "quadrupole_coupling_size_MHz": 25.9, "highest_NQR_line_MHz": 13.0}, "Cl3": {"Vzz_1e21_V_per_m2": -13.2, "asymmetry": 0.87, "Vzz_axis": "at 88° to its shortest bond (to Tl)", "isotope": "35Cl", "quadrupole_coupling_size_MHz": 26.1, "highest_NQR_line_MHz": 14.6}}}, "ground_state": {"method": "r²SCAN+rVV10", "program": "dft", "energy_above_hull_meV_per_atom": 21, "magnetic_order": "antiferromagnetic"}, "notes_on_the_results": {"notes": ["By Löwdin's projections, Cl1's p orbital along the axis of Vzz holds 1.96 electrons, and the two across it 1.73 each on average; Cl2's p orbital along the axis of Vzz holds 1.97 electrons, and the two across it 1.79 each on average; Cl3's p orbital along the axis of Vzz holds 1.96 electrons, and the two across it 1.77 each on average. These counts move charge from anions to cations, so they compare only between sites with like neighbours, and to about 0.03 electron. In our tests such counts followed large changes of a gradient, but not always those of about 10%.", "Where the asymmetry is near 1, Vzz's sign and axis say little.", "The remaining notes are on the crystal's structure and ground state.", "The crystal's strongest bonds, judged by their lengths, formed layers before its relaxation, and now form a three-dimensional network.", "In r²SCAN+rVV10, a gap as narrow as this crystal's is often half the real one, or less."]}, "run_times": {"this_property": ["r²SCAN+rVV10 single point with electric field gradients (24 atoms, 200 k-points, spin-polarised): 1.7 min on 16 vCPUs (Intel Xeon).", "r²SCAN+rVV10 single point (24 atoms, 200 k-points, spin-polarised): 2.1 min on 16 vCPUs (Intel Xeon).", "Together these used 61 vCPU-minutes."]}}